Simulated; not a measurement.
{"formula": "Ba2MgUS6", "space_group": "P2_1/c", "property": "band gap", "method": {"name": "HSE06, without phonons or spin–orbit coupling, but for the values that name the coupling", "program": "dft", "known_error": "In our three tests on gaps that end in an empty f level, HSE06 without spin–orbit coupling lay 0 to 1.1 eV above the measured optical gap."}, "notes": ["The change that spin–orbit coupling makes to the gap is from HSE06 made self-consistent with it.", "Coordinates of k are in the reciprocal axes of the conventional cell."], "values": {"band_gap_eV": 2.03, "gap_type": "indirect", "valence_top_at": "zone-boundary point k = (0.5, 0.5, −0.5)", "conduction_bottom_at": "zone-boundary point k = (0.5, 0, 0)", "least_direct_gap_eV": 2.13, "least_direct_gap_at": "zone-boundary point k = (0.5, 0.5, −0.5)", "band_gap_with_spin_orbit_eV": 1.82, "gap_type_with_spin_orbit": "direct, or nearly so", "least_direct_gap_with_spin_orbit_eV": 1.82}, "structure": {"cell": {"a": 7.067, "b": 7.105, "c": 12.247, "beta": 125.08}, "sites": [["Ba", "4e", 0.2395, 0.0425, 0.7482], ["Mg", "2a", 0, 0, 0], ["U", "2d", 0.5, 0, 0.5], ["S", "4e", 0.1824, 0.2119, 0.4672], ["S", "4e", 0.2576, 0.7139, 0.4685], ["S", "4e", 0.3134, 0.0041, 0.2511]], "relaxed_in": "r²SCAN+rVV10", "starting_structure": "a calculated one from the Alexandria database"}, "ground_state": {"method": "r²SCAN+rVV10", "program": "dft", "energy_above_hull_meV_per_atom": 0, "band_gap_eV": 1.04, "band_gap_with_spin_orbit_eV": 0.87, "magnetic_order": "none"}, "run_times": {"this_property": ["HSE06 single point with band energies (20 atoms, 36 k-points, bands at 6 k-points): 5.3 min on 32 vCPUs (Intel Xeon).", "HSE06 single point with band energies (20 atoms, 8 k-points, bands at 1 k-point): 2.8 min on 16 vCPUs (Intel Xeon).", "HSE06+SOC single point with band energies (20 atoms, 8 k-points, bands at 1 k-point): 9.6 min on 32 vCPUs (Intel Xeon).", "Together these used 8.7 vCPU-hours."]}}